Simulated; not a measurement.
{"formula": "SrScPd", "space_group": "P4/nmm", "property": "Bader charges", "method": {"name": "r²SCAN, with Bader's analysis of the density", "program": "our DFT code", "known_error": "In our tests on over 100 crystals, our DFT code's and VASP's mean charges of an element differed by 0.01 e in the median, and by about 0.3 e at most, in perchlorates, where our DFT code's match a calculation with all the electrons."}, "notes": ["A Bader charge is not an oxidation state: in a salt it's usually smaller, and in an alloy it also counts how the atoms share the space.", "Our own script averages the atoms' charges, and gives any maximum of the density on a bond between two like atoms of a non-metal or metalloid to those atoms.", "Electrons between the atoms, as in an electride, count as an atom's unless the density has a maximum there."], "values": {"mean_charges_e": {"Sr": 1.23, "Sc": 1.37, "Pd": -2.59}, "mean_basin_volumes_Å3": {"Sr": 24.7, "Sc": 13.7, "Pd": 45.7}}, "structure": {"origin_choice": 2, "cell": {"a": 4.544, "c": 8.14}, "sites": [["Sr", "2c", 0.25, 0.25, 0.3511], ["Sc", "2a", 0.75, 0.25, 0], ["Pd", "2c", 0.25, 0.25, 0.8115]], "relaxed_in": "r²SCAN", "starting_structure": "a calculated one from the Alexandria database"}, "ground_state": {"method": "r²SCAN", "program": "our DFT code", "energy_above_hull_meV_per_atom": 68, "magnetic_order": "none"}, "run_times": {"this_property": ["Our DFT code, r²SCAN single point with Bader charges (6 atoms, 512 k-points): 15 s on 4 vCPUs (Intel Xeon)."]}}